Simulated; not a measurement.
{"formula": "V4O3F9", "space_group": "P1", "property": "electric field gradients and quadrupole couplings", "method": {"name": "r²SCAN+U (U = 1 eV on V)", "program": "dft", "known_error": "In our tests on 74 crystals, none a known magnet or with a U, 83 quadrupole couplings lay typically 10% from the measured ones, but small ones can be far off, and in four salts with nearly degenerate d orbitals Fe's Mössbauer splittings were mostly 1.6 to 3 times too large."}, "notes": ["The gradients are for atoms at rest. Vzz is the tensor's principal value of largest size. A coupling is the size of eQVzz/h, for the isotope's tabulated quadrupole moment Q (Stone, IAEA, INDC(NDS)-0833, 2021). A site's number counts its element's sites in the structure's order.", "The gradients are those of the magnetic state, whose order, uneven filling of the orbitals or slight distortion can give a site a gradient or an asymmetry that the structure's symmetry forbids. Where it makes a site's atoms differ, the largest is given. An NQR line leaves out the hyperfine field of that order, which would split it.", "The remaining notes are on the crystal's structure and ground state.", "In our tests on five chlorides and bromides, the gap in r²SCAN with a U was up to 1.5 eV too narrow. We have tested no fluoride, whose gap may be several eV too narrow.", "r²SCAN+U can choose the wrong magnetic order, or give one to a crystal that really has none."], "caution": "Some of these results are doubtful; see the notes after them.", "structure": {"cell": {"a": 5.107, "b": 5.287, "c": 9.003, "alpha": 73.33, "beta": 89.65, "gamma": 61.3}, "sites": [["V", "1a", 0, 0, 0], ["V", "1a", 0.226, 0.4855, 0.7505], ["V", "1a", 0.5338, 0.9786, 0.5052], ["V", "1a", 0.7694, 0.5162, 0.2477], ["O", "1a", 0.107, 0.2508, 0.8369], ["O", "1a", 0.8925, 0.7521, 0.5828], ["O", "1a", 0.8944, 0.7462, 0.165], ["F", "1a", 0.0208, 0.7642, 0.8701], ["F", "1a", 0.0831, 0.249, 0.4242], ["F", "1a", 0.3912, 0.7672, 0.6661], ["F", "1a", 0.4175, 0.7249, 0.0826], ["F", "1a", 0.4649, 0.2665, 0.6167], ["F", "1a", 0.5179, 0.7488, 0.3754], ["F", "1a", 0.5807, 0.2485, 0.3282], ["F", "1a", 0.5846, 0.276, 0.9142], ["F", "1a", 0.9801, 0.2295, 0.134]], "relaxed_in": "r²SCAN+U (U = 1 eV on V)", "starting_structure": "a calculated one from the Materials Project"}, "values": {"sites": {"V1": {"Vzz_1e21_V_per_m2": -12.5, "asymmetry": 0.03, "Vzz_axis": "towards a neighbouring O", "isotope": "51V", "quadrupole_coupling_size_MHz": 15.7, "highest_NQR_line_MHz": 3.37}, "V2": {"Vzz_1e21_V_per_m2": 1.39, "asymmetry": 0.87, "Vzz_axis": "at 83° to its shortest bond (to O)", "isotope": "51V", "quadrupole_coupling_size_MHz": 1.75, "highest_NQR_line_MHz": 0.345}, "V3": {"Vzz_1e21_V_per_m2": 2.26, "asymmetry": 0.58, "Vzz_axis": "towards a neighbouring O", "isotope": "51V", "quadrupole_coupling_size_MHz": 2.84, "highest_NQR_line_MHz": 0.588}, "V4": {"Vzz_1e21_V_per_m2": -0.79, "asymmetry": 0.8, "Vzz_axis": "at 85° to its shortest bond (to O)", "isotope": "51V", "quadrupole_coupling_size_MHz": 0.998, "highest_NQR_line_MHz": 0.199}, "O1": {"Vzz_1e21_V_per_m2": -0.42, "asymmetry": 0.22, "isotope": "17O", "quadrupole_coupling_size_MHz": 0.261, "highest_NQR_line_MHz": 0.078}, "O2": {"Vzz_1e21_V_per_m2": -1.28, "asymmetry": 0.89, "isotope": "17O", "quadrupole_coupling_size_MHz": 0.795, "highest_NQR_line_MHz": 0.214}, "O3": {"Vzz_1e21_V_per_m2": 0.37, "asymmetry": 0.81, "isotope": "17O", "quadrupole_coupling_size_MHz": 0.228, "highest_NQR_line_MHz": 0.062}, "F1": {"Vzz_1e21_V_per_m2": 11.8, "asymmetry": 0.31}, "F2": {"Vzz_1e21_V_per_m2": 10.6, "asymmetry": 0.13}, "F3": {"Vzz_1e21_V_per_m2": 10.8, "asymmetry": 0.05}, "F4": {"Vzz_1e21_V_per_m2": 11.6, "asymmetry": 0.34}, "F5": {"Vzz_1e21_V_per_m2": 12.1, "asymmetry": 0.21}, "F6": {"Vzz_1e21_V_per_m2": 11.4, "asymmetry": 0.34}, "F7": {"Vzz_1e21_V_per_m2": 10.5, "asymmetry": 0.17}, "F8": {"Vzz_1e21_V_per_m2": 11.5, "asymmetry": 0.36}, "F9": {"Vzz_1e21_V_per_m2": 11.7, "asymmetry": 0.31}}}, "ground_state": {"method": "r²SCAN+U", "program": "dft", "energy_above_hull_meV_per_atom": 0, "magnetic_order": "ferromagnetic", "kind_of_order_is_decided_in_this_method": false}, "notes_on_the_results": {"notes": ["By Löwdin's projections, V1's d orbitals hold 3.08 electrons, and dxy + dx²−y² − (dxz + dyz)/2 − dz² is −0.77, with z along the axis of Vzz; V2's d orbitals hold 3.11 electrons, and dxy + dx²−y² − (dxz + dyz)/2 − dz² is −0.09, with z along the axis of Vzz; V3's d orbitals hold 3.05 electrons, and dxy + dx²−y² − (dxz + dyz)/2 − dz² is +0.36, with z along the axis of Vzz. These counts move charge from anions to cations, so they compare only between sites with like neighbours, and to about 0.03 electron. A positive imbalance makes Vzz more positive, but uneven p orbitals, which aren't counted, often outweigh it.", "Where the asymmetry is near 1, Vzz's sign and axis say little.", "The remaining notes are on the crystal's structure and ground state.", "The magnetic order is undecided, since the lowest states are too close to rank with confidence.", "The electrons with a U may settle in several states, and this is the lowest that a search found in this cell."]}, "run_times": {"this_property": ["r²SCAN+U single point with electric field gradients (16 atoms, 192 k-points, spin-polarised): 51 s on 16 vCPUs (AMD EPYC).", "r²SCAN+U single point (16 atoms, 192 k-points, spin-polarised): 74 s on 16 vCPUs (Intel Xeon).", "Together these used 33 vCPU-minutes."]}}